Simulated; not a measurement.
{"formula": "Sr3Mn2PuO9", "space_group": "P-3m1", "property": "relaxed structure and formation energy", "method": {"name": "r²SCAN+U (U = 1.7 eV on Mn and 1 eV on Pu)", "program": "dft", "known_error": "On 18 oxides and halides of Np and Pu in our tests, each left out of the fit of its elements' energies, it missed measured formation enthalpies by 0.04 eV per atom on average, but, partly against estimated enthalpies, it put some halides 0.05 to 0.27 too low."}, "notes": ["A learned potential took the relaxation's first steps, and DFT finished it. No distortion of lower symmetry was looked for, except any that an order of spins or orbitals brings, so the crystal may be unstable against one.", "The values with spin–orbit coupling rest on a further run, with no atom moved and the spins started along c. All the others leave it out.", "The hull is built from a list of measured and predicted phases of these elements, in the same method. Most of those were relaxed by a learned potential and then loosely by DFT, which in a few left the potential's cell as it was.", "The energies of the metals with a U, and of O₂, F₂ and Cl₂, each have a shift that is fitted to measured formation enthalpies.", "The density takes Pu's mass number as 244.", "A label such as Sr1 counts that element's sites, in the structure's order.", "The formation energy is relative to fcc Sr (ferromagnetic in r²SCAN, unlike the real metal; the moments lower that metal by about 8 meV per Sr atom), Mn's fitted energy, Pu's fitted energy and O₂'s fitted energy.", "Our list of phases has no other structure of this formula, so none was compared.", "The moments on plutonium are the spins alone, without the orbital moment, which opposes the spin and is usually as large or larger. The real moments on plutonium, and their order, may be quite different, or they may vanish.", "Plutonium has no stable isotope, so this crystal is radioactive.", "Its gap is called direct or indirect in the zone of the magnetic cell, which is twice as large as the crystal's primitive cell and folds its bands.", "The formation energy isn't corrected for spin–orbit coupling.", "In our tests on oxides, the gap in r²SCAN with a U missed measured ones by 0.5 eV on average, and was about as often too wide as too narrow.", "r²SCAN+U can choose the wrong magnetic order, or give one to a crystal that really has none."], "caution": "Some of these results are doubtful; see the notes after them.", "values": {"formation_energy_eV_per_atom": -2.784, "energy_above_hull_meV_per_atom": 70, "band_gap_eV": 0.45, "gap_is_direct": true, "least_direct_gap_eV": 0.45, "density_g_per_cm3": 6.62, "volume_Å3_per_atom": 12.72, "magnetic_order": "antiferromagnetic", "kind_of_order_is_decided_in_this_method": true, "net_moment_μB_per_formula_unit": 0.0, "band_gap_with_spin_orbit_eV": 0.38, "dimensions_of_bonding": 3, "is_polar": false, "nearest_neighbours_Å": {"Mn–O": 1.88, "Pu–O": 2.15, "Sr–O": 2.62}, "neighbours": {"Sr1": "12 O (6 at 2.79 and 6 at 2.80 Å) [SrO₁₂ cuboctahedron]", "Sr2": "12 O (3 at 2.62, 6 at 2.80 and 3 at 3.17 Å) and 1 Mn at 3.18 Å [SrO₁₂ cuboctahedron]", "Mn": "6 O (3 at 1.88 and 3 at 1.96 Å) [MnO₆ octahedron]", "Pu": "6 O at 2.15 Å [PuO₆ octahedron, angles 86 to 94°]", "O1": "2 Mn at 1.96 Å (180° apart) and 4 Sr (2 at 2.62 and 2 at 2.80 Å)", "O2": "1 Mn at 1.88 Å, 1 Pu at 2.15 Å and 4 Sr (1 at 2.79, 2 at 2.80 and 1 at 3.17 Å)"}, "shortest_distances_of_other_pairs_Å": {"Sr–Pu": 3.53, "Sr–Sr": 3.83, "Mn–Mn": 3.92}, "lowest_mixture_of_other_formulas": [{"formula": "Sr7Mn4O15", "space_group": "P2_1/c", "share_of_atoms": 0.578, "formation_energy_eV_per_atom": -2.709, "structure_is_from": "the Materials Project"}, {"formula": "SrMnO3", "space_group": "C222_1", "share_of_atoms": 0.222, "formation_energy_eV_per_atom": -2.551, "structure_is_from": "the Materials Project"}, {"formula": "PuO2", "space_group": "Fm-3m", "share_of_atoms": 0.2, "formation_energy_eV_per_atom": -3.613, "structure_is_from": "the Materials Project"}], "energy_above_that_mixture_meV_per_atom": 70}, "structure": {"cell": {"a": 5.591, "c": 7.052}, "sites": [["Sr", "1a", 0, 0, 0], ["Sr", "2d", "1/3", "2/3", 0.2929], ["Mn", "2d", "1/3", "2/3", 0.8422], ["Pu", "1b", 0, 0, 0.5], ["O", "3e", 0.5, 0, 0], ["O", "6i", 0.1759, 0.8241, 0.687]], "relaxed_in": "r²SCAN+U (U = 1.7 eV on Mn and 1 eV on Pu)", "before_relaxation": {"source": "a calculated one from the Alexandria database", "space_group": "P-3m1", "cell": {"a": 5.72, "c": 7.14}, "sites": [["Sr", "1a", 0, 0, 0], ["Sr", "2d", "1/3", "2/3", 0.2947], ["Mn", "2d", "1/3", "2/3", 0.844], ["Pu", "1b", 0, 0, 0.5], ["O", "3e", 0.5, 0, 0], ["O", "6i", 0.1672, 0.8328, 0.6706]]}}, "notes_on_the_results": {"notes": ["Through its 12 O, Sr1 shares faces with 6 Sr, 6 Mn and 2 Pu, and corners with 12 Sr. Through its 12 O, Sr2 shares faces with 6 Sr, 5 Mn and 3 Pu, and corners with 12 Sr. Through its 6 O, Mn shares faces with 8 Sr, and corners with 3 Mn (Mn–O–Mn 180°) and 3 Pu. Through its 6 O, Pu shares faces with 8 Sr, and corners with 6 Mn.", "An order of the f orbitals strains the crystal by up to 0.3% and shifts atoms by up to 0.05 Å, which is averaged out in the structure that is given. Before that averaging, Mn has 6 O (1 at 1.86, 2 at 1.89 and 3 at 1.96 Å).", "Occupations of the d and f shells' natural orbitals, out of 1 for each spin, with U = 1.7 eV on Mn and 1 eV on Pu: Mn, majority 0.99 × 3, 0.55, 0.49 and minority 0.30, 0.29, 0.13 × 2, 0.12; Pu, majority 0.99 × 2, 0.94, 0.91, 0.19, 0.14, 0.13 and minority 0.13 × 3, 0.08, 0.07, 0.06, 0.00. These 5f orbitals are found without spin–orbit coupling, which would mix them, so the real states are combinations of them.", "The electrons with a U may settle in several states, and this is the lowest that a search found in this cell. The orbitals with a U have less symmetry than the starting structure, and the atoms were free to follow.", "Spin–orbit coupling changes the gap by at most a third, and on average narrows the direct gaps by under a third of the least one, so the bands are taken not to be inverted by it."]}, "run_times": {"relaxation_and_ground_state": ["The learned potential PET-OMat, first guess at the structure, which DFT may not use (15 atoms): 10 s on 4 vCPUs (AMD EPYC).", "r²SCAN+U single point, 24 runs (spin-polarised): from 39 s to 3.4 min (both of those: 15 atoms, 4×4×4 k-mesh) on 4 vCPUs (Intel Xeon), summing to 32 min.", "r²SCAN+U single point, 17 runs (spin-polarised): from 16 s (30 atoms, 50 k-points, light settings) to 6.6 min (30 atoms, 72 k-points, light settings) on 16 vCPUs, summing to 28 min.", "r²SCAN+U search for the lowest filling of the orbitals, 3 runs (spin-polarised, light settings): from 78 s (30 atoms, 9 k-points) to 3.0 min (15 atoms, 18 k-points) on 4 vCPUs (Intel Xeon), summing to 7.2 min.", "r²SCAN+U relaxation, 7 runs (spin-polarised): from 98 s (15 atoms, 100 k-points, 8 steps) to 4.5 min (15 atoms, 96 k-points, 13 steps) on 16 vCPUs (Intel Xeon), summing to 23 min.", "r²SCAN+U relaxation (30 atoms, 144 k-points, spin-polarised, 6 steps): 3.8 min on 32 vCPUs (AMD EPYC).", "r²SCAN+U single point with band energies, 3 runs (30 atoms, spin-polarised): from 46 s (45 k-points, bands at 11 k-points) to 2.5 min (120 k-points, bands at 105 k-points) on 16 vCPUs (Intel Xeon), summing to 4.4 min.", "r²SCAN+U+SOC single point with band energies, 2 runs (30 atoms, 45 k-points): 9.8 min (bands at 11 k-points) and 76 min (with a search for the band edges over many further k-points) on 16 vCPUs (Intel Xeon).", "Together these used 42 vCPU-hours."]}}